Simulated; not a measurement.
{"formula": "La3YO6", "space_group": "R-3", "property": "Seebeck coefficient against doping and temperature", "of": {"carriers": "holes"}, "method": {"name": "Boltzmann equation at a constant relaxation time, on HSE06's bands with spin–orbit coupling, as our own script fitted them to its levels and r²SCAN's", "program": "The DFT code and BoltzTraP2 26.3.1"}, "notes": ["BoltzTraP2 interpolated the bands from 59 k-points that symmetry leaves distinct, and misses further points near the edges by about 5 meV.", "Each mass is that of one parabolic band with as many holes and the same conductivity or Seebeck coefficient.", "The values without an axis are for grains of all orientations side by side.", "While one sign of carrier conducts, the coefficient depends on how the relaxation time changes with energy, and not on its length. The second set of values has scattering in proportion to the density of states, which in doped crystals missed measurements by more, nearly always falling short, and sometimes had the wrong sign.", "Doping only moves the Fermi level in the static crystal's bands, which is crude at 10²¹ per cm³. Phonon drag and polarons are left out, and whether the crystal can be so doped or so heated isn't calculated.", "The remaining notes are on the crystal's structure and ground state.", "The gap in r²SCAN is typically 20 to 30% too narrow, by our tests."], "caution": "Some of these results are doubtful; see the notes after them.", "values": {"net_doping_per_cm3": [1e+18, 1e+19, 1e+20, 1e+21], "seebeck_coefficient_microvolt_per_K": {"300 K": [793, 594, 396, 195], "600 K": [837, 639, 440, 241], "900 K": [869, 671, 472, 274]}, "seebeck_coefficient_with_scattering_by_density_of_states_microvolt_per_K": {"300 K": [784, 586, 388, 195], "600 K": [850, 652, 453, 256], "900 K": [883, 685, 487, 288]}, "seebeck_coefficient_by_axis_microvolt_per_K": {"a": {"300 K": [790, 592, 393, 192], "600 K": [831, 633, 434, 234], "900 K": [862, 664, 466, 267]}, "c": {"300 K": [802, 604, 405, 206], "600 K": [859, 660, 462, 264], "900 K": [889, 691, 492, 294]}}, "conductivity_over_relaxation_time_1e18_per_ohm_m_s": {"300 K": [0.0026, 0.026, 0.26, 2.4], "600 K": [0.0016, 0.016, 0.16, 1.5], "900 K": [0.0012, 0.012, 0.12, 1.1]}, "conductivity_over_relaxation_time_by_axis_1e18_per_ohm_m_s": {"a": {"300 K": [0.0032, 0.032, 0.31, 2.8], "600 K": [0.0018, 0.018, 0.18, 1.7], "900 K": [0.0014, 0.014, 0.13, 1.3]}, "c": {"300 K": [0.0016, 0.016, 0.15, 1.4], "600 K": [0.0011, 0.011, 0.11, 1.0], "900 K": [0.00089, 0.0089, 0.089, 0.87]}}, "fermi_level_below_the_valence_band_top_eV": {"300 K": [-0.2, -0.14, -0.08, -0.02], "600 K": [-0.44, -0.32, -0.2, -0.07], "900 K": [-0.68, -0.51, -0.33, -0.14]}, "conductivity_mass_in_electron_masses": {"300 K": [11, 11, 11, 12], "600 K": [18, 18, 18, 19], "900 K": [23, 23, 24, 25]}, "seebeck_mass_in_electron_masses": {"300 K": [10, 10, 10, 9.2], "600 K": [7.2, 7.2, 7.1, 6.8], "900 K": [6.1, 6.1, 6.1, 5.9]}, "highest_power_factor_over_relaxation_time_1e10_W_per_m_K2_s": {"300 K": 9.0, "600 K": 8.6, "900 K": 8.6}, "doping_at_that_power_factor_per_cm3": {"300 K": 1e+21, "600 K": 1e+21, "900 K": 1e+21}, "seebeck_coefficient_at_that_power_factor_microvolt_per_K": {"300 K": 199, "600 K": 241, "900 K": 274}, "gap_of_these_bands_eV": 5.37}, "structure": {"cell": {"a": 10.145, "c": 11.787}, "sites": [["La", "18f", 0.0384, 0.2661, 0.2089], ["Y", "3a", 0, 0, 0], ["Y", "3b", 0, 0, 0.5], ["O", "18f", 0.0274, 0.1845, 0.8776], ["O", "18f", 0.0303, 0.2121, 0.4056]], "relaxed_in": "r²SCAN", "starting_structure": "a calculated one from the Alexandria database"}, "ground_state": {"method": "r²SCAN", "program": "dft", "energy_above_hull_meV_per_atom": 4, "magnetic_order": "none"}, "notes_on_the_results": {"notes": ["The holes are so heavy that they may hop rather than move in bands, which the calculation assumes.", "The bands are r²SCAN's, corrected by a fit to HSE06's own levels at 36 k-points. Near the edges the fit misses a point that is left out of it by about 3 meV, on average.", "The bands have a gap of 5.37 eV, against a gap of 4.30 eV in r²SCAN with spin–orbit coupling. HSE06 places f bands only roughly, so these results would be unreliable if the narrow f bands of La lay near a band edge, which this calculation doesn't tell.", "Within 0.3 eV of their top, the valence bands have maxima at Γ (one valley), at a point near k = (0.08, 0.28, 0.3) (2 valleys), at a point near k = (0, 0, 1.05) (2 valleys, 0.03 eV lower), at a point near k = (0.13, 0.1, 0.03) (one valley, 0.05 eV lower) and further off at other points. Here k is in the reciprocal axes of the conventional cell. Valleys with a barrier of under 15 meV between them count as one.", "The highest power factor is sought among the dopings of 10¹⁷ to 10²¹ per cm³ that give the coefficient the carriers' own sign, and leave the Fermi level within 0.5 eV of the gap. At 600 and 900 K it is still rising at one of those limits.", "The remaining notes are on the crystal's structure and ground state.", "Learned potentials relaxed some other structures of this formula and put them higher, and DFT didn't calculate them, so one may still be lower."], "on_the_method": {"known_error": "In our only tests with gaps over 1 eV in r²SCAN, on three oxides and TiCoSb, whose gaps reach 2.2 eV, it fell short of all 14 measured coefficients, typically by a third."}}, "run_times": {"this_property": ["r²SCAN+SOC single point with band energies, 5 runs (20 atoms, 32 k-points): from 15 s (bands at 6 k-points) to 29 s (bands at 47 k-points) on 16 vCPUs (AMD EPYC), summing to 1.7 min.", "Gaussian-process model of a hybrid's correction to the bands, 3 runs: 2 s each on 4 vCPUs (AMD EPYC), summing to 6 s.", "HSE06+SOC single point with band energies, 5 runs (20 atoms, 3×3×3 k-mesh, bands at 6 k-points, light settings): 2.0 to 3.5 min each on 32 vCPUs, summing to 13 min.", "BoltzTraP2, band interpolation and Boltzmann transport (20 atoms, 23 bands, 59 irreducible k-points): 9 s on 4 vCPUs (AMD EPYC).", "BoltzTraP2, band interpolation and search for valleys (20 atoms, 23 bands, 59 irreducible k-points): 3 s on 4 vCPUs (AMD EPYC).", "Together these used 7.4 vCPU-hours."]}}